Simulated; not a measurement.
{"material": "amorphous In₀.₈La₀.₂O₁.₅ on monolayer MoTe₂", "family": "amorphous insulators on monolayer channels", "design": {"channel": "MoTe2", "host": "In", "guest": "La", "share": 0.2, "nitrogen": 0}, "what": "one periodic stack of amorphous In₀.₈La₀.₂O₁.₅ and monolayer MoTe₂, with two interfaces", "formula": "In48La12Mo12H8O94Te24", "method": "A stack is periodic, with one perfect trigonal prismatic sheet of 12 formula units between the two faces of a film of the insulator. The film was melted and quenched alone by the learned potential PET-MAD, with every mass set to 25 u, and four hydrogens on each face, which extra anions balance (two H₂O in an oxide). Restraints kept it within 21 Å, the anions apart, and each hydrogen on an anion near its face. That potential, with D3's dispersion, laid the sheet on the film and set the stack's height. Then r²SCAN+rVV10 relaxed its atoms for up to about eight steps at Γ, and r²SCAN at one other k-point lined up the sheet and the film's middle by the potentials at their atoms. The insulator's edges are medians over 6 cells of the glass alone, which PET-MAD quenched and r²SCAN relaxed. They are from PBE0 with 1/ε∞ of exact exchange, in one snapshot of PET-MAD's zero-point and 300 K vibrations. The sheet is cut from the 2H crystal, as r²SCAN+rVV10 relaxes that. Its edges are the free sheet's in HSE06, each moved as spin–orbit coupling moves r²SCAN's. The code is our DFT code, but for the crystal, the spin–orbit shifts and the glass's ε∞, which are VASP's.", "check_against_measurements": {"summary": "This method failed its check, against 20 barriers for holes by photoemission on MoS₂ and WS₂ of one or more layers. A change of insulator was 1.31 eV off (root mean square), where 0.5 was allowed and predicting no change gives 1.28. The values were 1.0 eV off, and the worst, one each of TiO₂ and ZnO, 2.5 eV. Three changes of channel on silica were 0.95 eV off, against 0.57. Six conduction edges by internal photoemission were from 0.4 eV too low to 1.4 eV too high. These figures are from before hydrogen was tethered to the anions in the melt. The channel's gap, which the barrier for electrons subtracts, is unchecked, as are the density, the permittivity and the bonds.", "properties": {}}, "caveats": ["The barriers rest on the dipoles of the film's faces, which the potential and the assumed amount of hydrogen set, and the standard errors leave that out. The potential feels no long-range field, and nothing keeps a film unpolarised. So a stack's barriers are for the film's middle, between faces whose own can differ by 2 eV. An insulator that is grown on a sheet may meet it quite differently, and its screening of the sheet's gap isn't included.", "A stack has a gap if r²SCAN gives it over 0.3 eV at its one k-point. The others are averaged in, and the mean is unsound if they are the majority.", "By our own rule, a cell is partly crystallised if its cations' strongest Bragg peak is over half a perfect crystal's. Glassy ones have 0.15 to 0.4 of it, and some lie between.", "The hybrid's gaps of these glasses can miss those of real films by about 2 eV either way. Silica's is 9.9 eV against a measured 8.9 (Afanas'ev and Stesmans, 2000).", "The quick quench leaves defects in some films, such as molecules of water, or silicon with under four anions."], "this_stack": {"electron_barrier_ev": 0.111, "hole_barrier_ev": 1.695, "r2scan_gap_at_one_k_point_ev": 1.503}, "mean_of_all_stacks": {"electron_barrier_ev": 0.03, "hole_barrier_ev": 1.776, "percent_with_a_gap": 100.0}, "partly_crystallised": false, "strongest_bragg_peak_of_the_cations": 0.176, "closest_pair_across_without_hydrogen": {"atoms": "Te–O", "angstrom": 3.15}, "hydrogens_on_no_anion": 0, "oxygens_with_two_or_more_hydrogens": 0, "quench_ps": 15.6, "structure_from_learned_potential": {"lattice_angstrom": [[12.271, 0.0, 0.0], [-6.135, 10.627, 0.0], [0.0, 0.0, 26.054]], "sites_fractional": [["Mo", 0.1313, 0.6309, 0.0613], ["Te", 0.7982, 0.2962, 0.9959], ["Te", 0.7983, 0.3007, 0.1319], ["Mo", 0.2989, 0.9659, 0.0624], ["Te", 0.9638, 0.6303, 0.9911], ["Te", 0.9643, 0.6303, 0.1286], ["Mo", 0.1309, 0.1316, 0.0636], ["Te", 0.7991, 0.7995, 0.9913], ["Te", 0.8005, 0.7948, 0.1296], ["Mo", 0.299, 0.4659, 0.0627], ["Te", 0.9648, 0.1319, 0.995], ["Te", 0.965, 0.1306, 0.133], ["Mo", 0.4651, 0.7974, 0.0623], ["Te", 0.1303, 0.4634, 0.994], ["Te", 0.1344, 0.468, 0.1321], ["Mo", 0.465, 0.2984, 0.0626], ["Te", 0.1338, 0.9683, 0.9926], ["Te", 0.1305, 0.9625, 0.1307], ["Mo", 0.6329, 0.6318, 0.0603], ["Te", 0.2969, 0.2979, 0.9945], ["Te", 0.2989, 0.2995, 0.132], ["Mo", 0.7999, 0.9641, 0.0629], ["Te", 0.4647, 0.6317, 0.9926], ["Te", 0.4682, 0.6323, 0.131], ["Mo", 0.6309, 0.1316, 0.0636], ["Te", 0.2986, 0.7991, 0.994], ["Te", 0.2971, 0.7966, 0.1308], ["Mo", 0.7967, 0.4653, 0.0612], ["Te", 0.4668, 0.1318, 0.994], ["Te", 0.4643, 0.1321, 0.1322], ["Mo", 0.9657, 0.7983, 0.0598], ["Te", 0.6307, 0.4639, 0.9918], ["Te", 0.6318, 0.4666, 0.1303], ["Mo", 0.9665, 0.2986, 0.0643], ["Te", 0.6331, 0.9653, 0.9941], ["Te", 0.6321, 0.9641, 0.1308], ["In", 0.9174, 0.1601, 0.4552], ["O", 0.7434, 0.6281, 0.7759], ["In", 0.0858, 0.9062, 0.6202], ["In", 0.5557, 0.492, 0.406], ["In", 0.002, 0.0301, 0.7025], ["O", 0.4178, 0.6879, 0.2553], ["O", 0.465, 0.8163, 0.3441], ["O", 0.8288, 0.9675, 0.4211], ["In", 0.4269, 0.2487, 0.4868], ["In", 0.2044, 0.1909, 0.2726], ["O", 0.2578, 0.0519, 0.468], ["In", 0.2545, 0.0997, 0.3909], ["In", 0.661, 0.7412, 0.7511], ["O", 0.3718, 0.8938, 0.2452], ["O", 0.8515, 0.8897, 0.7494], ["In", 0.7218, 0.2198, 0.8148], ["O", 0.6522, 0.5682, 0.5841], ["O", 0.4326, 0.6492, 0.5404], ["In", 0.0008, 0.2923, 0.8537], ["In", 0.0839, 0.5838, 0.7718], ["O", 0.4302, 0.3039, 0.8881], ["O", 0.4942, 0.6241, 0.8002], ["O", 0.469, 0.271, 0.6167], ["O", 0.686, 0.902, 0.5921], ["O", 0.3096, 0.8893, 0.758], ["O", 0.5524, 0.0275, 0.4028], ["O", 0.9212, 0.0498, 0.5237], ["O", 0.0842, 0.6415, 0.6973], ["La", 0.8124, 0.6272, 0.5126], ["O", 0.4189, 0.8848, 0.5488], ["La", 0.4772, 0.8184, 0.815], ["O", 0.5731, 0.4526, 0.485], ["O", 0.3969, 0.2499, 0.2578], ["O", 0.3723, 0.0598, 0.3491], ["O", 0.0519, 0.2317, 0.2746], ["O", 0.0672, 0.8934, 0.7052], ["O", 0.7337, 0.22, 0.5946], ["O", 0.0122, 0.9106, 0.8341], ["O", 0.59, 0.2825, 0.8009], ["In", 0.16, 0.3497, 0.521], ["In", 0.227, 0.7289, 0.5734], ["In", 0.8738, 0.718, 0.8391], ["In", 0.4925, 0.7958, 0.5985], ["In", 0.7695, 0.7817, 0.6075], ["O", 0.7063, 0.8624, 0.8403], ["O", 0.011, 0.1355, 0.8744], ["O", 0.7943, 0.3551, 0.4365], ["In", 0.442, 0.0878, 0.7757], ["O", 0.3302, 0.3274, 0.5269], ["O", 0.553, 0.1364, 0.7062], ["O", 0.2021, 0.154, 0.6759], ["O", 0.7433, 0.8709, 0.239], ["In", 0.7431, 0.269, 0.5124], ["O", 0.8868, 0.4167, 0.3266], ["O", 0.9593, 0.2978, 0.5128], ["In", 0.2839, 0.7972, 0.6877], ["In", 0.9105, 0.5505, 0.2669], ["O", 0.6809, 0.6816, 0.6771], ["O", 0.5322, 0.1631, 0.5108], ["La", 0.9085, 0.4493, 0.6232], ["O", 0.5064, 0.3856, 0.7234], ["In", 0.557, 0.4083, 0.2872], ["O", 0.5828, 0.1293, 0.278], ["O", 0.4361, 0.5775, 0.4133], ["La", 0.6872, 0.2149, 0.3571], ["O", 0.3262, 0.3478, 0.8026], ["In", 0.0751, 0.8502, 0.3097], ["O", 0.7566, 0.642, 0.4194], ["La", 0.8834, 0.6836, 0.7052], ["In", 0.1366, 0.8241, 0.4561], ["O", 0.8479, 0.1536, 0.8058], ["O", 0.1312, 0.2851, 0.5946], ["O", 0.1876, 0.0585, 0.5714], ["O", 0.5745, 0.8517, 0.7412], ["In", 0.4405, 0.6278, 0.3293], ["O", 0.6414, 0.4023, 0.3581], ["O", 0.9181, 0.7301, 0.612], ["La", 0.0224, 0.5079, 0.4819], ["O", 0.8156, 0.3285, 0.7477], ["O", 0.7181, 0.4155, 0.2447], ["In", 0.7297, 0.9143, 0.5074], ["In", 0.6537, 0.3322, 0.7224], ["In", 0.0892, 0.045, 0.505], ["O", 0.8264, 0.0976, 0.6886], ["O", 0.1924, 0.7724, 0.3267], ["In", 0.2877, 0.4974, 0.791], ["In", 0.3581, 0.8904, 0.3705], ["In", 0.4864, 0.5127, 0.5441], ["O", 0.5583, 0.0386, 0.8163], ["O", 0.2697, 0.6568, 0.7981], ["O", 0.9847, 0.8564, 0.4803], ["O", 0.8727, 0.6577, 0.3212], ["O", 0.7276, 0.6044, 0.8829], ["In", 0.2841, 0.244, 0.605], ["In", 0.9494, 0.2615, 0.7335], ["O", 0.006, 0.3501, 0.6615], ["O", 0.0508, 0.159, 0.7617], ["O", 0.3127, 0.8126, 0.4454], ["In", 0.9395, 0.0932, 0.3344], ["In", 0.3856, 0.6749, 0.4651], ["O", 0.7425, 0.7623, 0.526], ["O", 0.0971, 0.7155, 0.522], ["O", 0.2594, 0.4382, 0.7141], ["In", 0.0451, 0.3948, 0.3091], ["O", 0.7497, 0.4738, 0.6705], ["O", 0.9392, 0.9655, 0.6289], ["O", 0.6389, 0.59, 0.2489], ["O", 0.9866, 0.748, 0.2397], ["In", 0.8312, 0.5236, 0.3852], ["In", 0.3876, 0.0673, 0.2674], ["O", 0.4849, 0.9244, 0.6536], ["O", 0.4484, 0.4601, 0.3324], ["La", 0.8927, 0.1431, 0.5995], ["In", 0.566, 0.4739, 0.6509], ["In", 0.6391, 0.0174, 0.7011], ["La", 0.2396, 0.3705, 0.3955], ["O", 0.9795, 0.2538, 0.3804], ["O", 0.1874, 0.0132, 0.2638], ["In", 0.6436, 0.9043, 0.3857], ["O", 0.2277, 0.5136, 0.3344], ["O", 0.1543, 0.166, 0.3504], ["In", 0.7704, 0.7514, 0.2921], ["O", 0.2364, 0.87, 0.6242], ["O", 0.2007, 0.4016, 0.8717], ["In", 0.14, 0.8983, 0.7785], ["O", 0.0733, 0.5397, 0.2511], ["In", 0.5078, 0.9833, 0.4799], ["O", 0.12, 0.5263, 0.5773], ["O", 0.0991, 0.9018, 0.3882], ["La", 0.5615, 0.4677, 0.8248], ["O", 0.9249, 0.9099, 0.3277], ["In", 0.2543, 0.6951, 0.2701], ["O", 0.0123, 0.6992, 0.795], ["O", 0.7463, 0.0485, 0.3288], ["O", 0.3183, 0.6785, 0.6381], ["O", 0.3878, 0.4531, 0.621], ["O", 0.2782, 0.0862, 0.7949], ["O", 0.2128, 0.4944, 0.4675], ["O", 0.6409, 0.7536, 0.3416], ["O", 0.9843, 0.638, 0.4305], ["O", 0.8626, 0.3455, 0.8695], ["La", 0.5738, 0.9226, 0.2642], ["O", 0.3847, 0.291, 0.4147], ["O", 0.7213, 0.0872, 0.4907], ["La", 0.4956, 0.1026, 0.6055], ["O", 0.0664, 0.4097, 0.7879], ["O", 0.8495, 0.4595, 0.5397], ["O", 0.5642, 0.8411, 0.4608], ["In", 0.8957, 0.8355, 0.4076], ["O", 0.1149, 0.2071, 0.4626], ["La", 0.2164, 0.1826, 0.8576], ["In", 0.8977, 0.0072, 0.8149], ["In", 0.302, 0.2939, 0.7261], ["In", 0.2109, 0.467, 0.639], ["H", 0.5764, 0.6098, 0.2364], ["H", 0.7042, 0.3302, 0.2461], ["H", 0.8191, 0.9282, 0.221], ["H", 0.043, 0.7877, 0.2111], ["H", 0.7036, 0.807, 0.8673], ["H", 0.8361, 0.3421, 0.9047], ["H", 0.2192, 0.4532, 0.902], ["H", 0.4707, 0.2745, 0.9114]]}, "structure_after_r2scan": {"lattice_angstrom": [[12.271, 0.0, 0.0], [-6.135, 10.627, 0.0], [0.0, 0.0, 26.054]], "sites_fractional": [["Mo", 0.0667, 0.5739, 0.0617], ["Te", 0.7328, 0.2399, 0.9941], ["Te", 0.7349, 0.2416, 0.1313], ["Mo", 0.2359, 0.9101, 0.0621], ["Te", 0.9009, 0.5735, 0.9916], ["Te", 0.901, 0.5748, 0.1304], ["Mo", 0.0664, 0.0758, 0.0614], ["Te", 0.7358, 0.7432, 0.9913], ["Te", 0.7367, 0.7408, 0.1301], ["Mo", 0.2357, 0.4094, 0.0617], ["Te", 0.8997, 0.0736, 0.9919], ["Te", 0.9017, 0.075, 0.1314], ["Mo", 0.4, 0.7393, 0.0624], ["Te", 0.0664, 0.4066, 0.9934], ["Te", 0.0682, 0.4078, 0.1311], ["Mo", 0.403, 0.2428, 0.0622], ["Te", 0.0694, 0.91, 0.9921], ["Te", 0.0665, 0.9093, 0.1297], ["Mo", 0.5689, 0.5762, 0.061], ["Te", 0.2354, 0.2419, 0.9935], ["Te", 0.2343, 0.2419, 0.1309], ["Mo", 0.7368, 0.9085, 0.062], ["Te", 0.4019, 0.5761, 0.9924], ["Te", 0.4025, 0.574, 0.1316], ["Mo", 0.5657, 0.0748, 0.0626], ["Te", 0.2346, 0.7417, 0.9933], ["Te", 0.2333, 0.7405, 0.1309], ["Mo", 0.7354, 0.4092, 0.0623], ["Te", 0.4016, 0.0761, 0.9928], ["Te", 0.4007, 0.0762, 0.1318], ["Mo", 0.9018, 0.7407, 0.0604], ["Te", 0.5709, 0.4101, 0.9931], ["Te", 0.5688, 0.4102, 0.1313], ["Mo", 0.9009, 0.2394, 0.062], ["Te", 0.5673, 0.9074, 0.9937], ["Te", 0.5684, 0.9072, 0.1298], ["In", 0.9331, 0.1737, 0.4546], ["O", 0.7555, 0.641, 0.7762], ["In", 0.0987, 0.9236, 0.6227], ["In", 0.5722, 0.5039, 0.405], ["In", 0.0079, 0.043, 0.7057], ["O", 0.4367, 0.6989, 0.2553], ["O", 0.4813, 0.8282, 0.3434], ["O", 0.8523, 0.9875, 0.4163], ["In", 0.442, 0.2612, 0.4869], ["In", 0.2142, 0.1966, 0.2715], ["O", 0.2702, 0.0602, 0.4679], ["In", 0.2687, 0.109, 0.3904], ["In", 0.671, 0.7525, 0.7506], ["O", 0.3831, 0.9008, 0.242], ["O", 0.8577, 0.9061, 0.7531], ["In", 0.7324, 0.2346, 0.8184], ["O", 0.6676, 0.58, 0.5836], ["O", 0.4495, 0.6633, 0.5406], ["In", 0.0145, 0.3119, 0.8566], ["In", 0.1014, 0.6029, 0.7737], ["O", 0.4323, 0.3056, 0.8876], ["O", 0.5096, 0.6387, 0.8013], ["O", 0.4815, 0.2809, 0.6169], ["O", 0.6994, 0.915, 0.5926], ["O", 0.3201, 0.9049, 0.7571], ["O", 0.5663, 0.0403, 0.4021], ["O", 0.9343, 0.0623, 0.5232], ["O", 0.097, 0.6563, 0.6987], ["La", 0.8266, 0.6405, 0.5109], ["O", 0.4331, 0.8981, 0.5489], ["La", 0.495, 0.8345, 0.8214], ["O", 0.5878, 0.4663, 0.4844], ["O", 0.407, 0.2584, 0.2566], ["O", 0.3838, 0.0681, 0.3471], ["O", 0.0628, 0.2375, 0.2735], ["O", 0.075, 0.908, 0.707], ["O", 0.7512, 0.2337, 0.5938], ["O", 0.0227, 0.9262, 0.8351], ["O", 0.5999, 0.2953, 0.8025], ["In", 0.1754, 0.3617, 0.5206], ["In", 0.2393, 0.7459, 0.5736], ["In", 0.8843, 0.7337, 0.8389], ["In", 0.5058, 0.8092, 0.599], ["In", 0.7838, 0.7947, 0.6081], ["O", 0.7209, 0.8828, 0.8482], ["O", 0.0213, 0.1536, 0.8786], ["O", 0.8091, 0.3659, 0.4346], ["In", 0.4542, 0.0998, 0.7762], ["O", 0.3452, 0.3391, 0.5272], ["O", 0.5702, 0.1507, 0.7079], ["O", 0.2115, 0.1701, 0.6768], ["O", 0.7571, 0.8804, 0.2379], ["In", 0.7585, 0.2816, 0.5106], ["O", 0.903, 0.428, 0.3253], ["O", 0.9743, 0.3114, 0.5122], ["In", 0.2989, 0.8119, 0.6881], ["In", 0.9266, 0.5558, 0.2639], ["O", 0.6925, 0.6946, 0.6769], ["O", 0.5476, 0.1759, 0.5101], ["La", 0.9235, 0.4649, 0.6221], ["O", 0.5218, 0.3999, 0.7231], ["In", 0.5685, 0.4162, 0.2857], ["O", 0.593, 0.1381, 0.2764], ["O", 0.4513, 0.5884, 0.4136], ["La", 0.6988, 0.226, 0.3558], ["O", 0.3404, 0.3657, 0.801], ["In", 0.0881, 0.8554, 0.3072], ["O", 0.7732, 0.6526, 0.4169], ["La", 0.8985, 0.6936, 0.7061], ["In", 0.1504, 0.8369, 0.4546], ["O", 0.861, 0.1723, 0.8087], ["O", 0.1459, 0.3017, 0.5948], ["O", 0.1968, 0.072, 0.5719], ["O", 0.5887, 0.8683, 0.7457], ["In", 0.4564, 0.6392, 0.3298], ["O", 0.6575, 0.4145, 0.3564], ["O", 0.9329, 0.7444, 0.6137], ["La", 0.0393, 0.5218, 0.4813], ["O", 0.8279, 0.3437, 0.7514], ["O", 0.7312, 0.4245, 0.2435], ["In", 0.7423, 0.9276, 0.509], ["In", 0.6683, 0.3468, 0.7246], ["In", 0.1012, 0.0549, 0.5044], ["O", 0.8429, 0.1141, 0.6904], ["O", 0.2087, 0.781, 0.3254], ["In", 0.302, 0.515, 0.7915], ["In", 0.3723, 0.9003, 0.3696], ["In", 0.5012, 0.5251, 0.5442], ["O", 0.5679, 0.0529, 0.8201], ["O", 0.2863, 0.6753, 0.8009], ["O", 0.9966, 0.868, 0.4778], ["O", 0.8895, 0.6703, 0.3162], ["O", 0.7417, 0.6111, 0.8831], ["In", 0.2969, 0.2565, 0.6055], ["In", 0.9622, 0.2795, 0.7357], ["O", 0.0183, 0.3646, 0.6622], ["O", 0.0619, 0.1729, 0.7654], ["O", 0.3293, 0.8257, 0.4453], ["In", 0.954, 0.1026, 0.3357], ["In", 0.4022, 0.6871, 0.4651], ["O", 0.758, 0.7763, 0.5265], ["O", 0.1104, 0.7291, 0.5207], ["O", 0.2728, 0.4568, 0.7141], ["In", 0.061, 0.403, 0.3084], ["O", 0.7642, 0.4854, 0.6707], ["O", 0.9503, 0.9804, 0.6308], ["O", 0.6467, 0.5988, 0.2484], ["O", 0.0245, 0.748, 0.2351], ["In", 0.8483, 0.5355, 0.3824], ["In", 0.397, 0.0745, 0.2654], ["O", 0.5014, 0.9387, 0.6546], ["O", 0.4644, 0.4712, 0.3324], ["La", 0.9091, 0.158, 0.6004], ["In", 0.5822, 0.4878, 0.6508], ["In", 0.6544, 0.0298, 0.7033], ["La", 0.2556, 0.3809, 0.3951], ["O", 0.9995, 0.2691, 0.3796], ["O", 0.1979, 0.0197, 0.2617], ["In", 0.6601, 0.9178, 0.3852], ["O", 0.2443, 0.5224, 0.3342], ["O", 0.1681, 0.1751, 0.3499], ["In", 0.7799, 0.7599, 0.2916], ["O", 0.2475, 0.8835, 0.6253], ["O", 0.2159, 0.4209, 0.8719], ["In", 0.1515, 0.9124, 0.7794], ["O", 0.0916, 0.544, 0.2504], ["In", 0.5201, 0.9945, 0.4791], ["O", 0.1327, 0.5423, 0.5772], ["O", 0.1139, 0.9112, 0.3858], ["La", 0.5729, 0.4796, 0.8269], ["O", 0.9396, 0.9187, 0.3246], ["In", 0.2704, 0.7036, 0.2687], ["O", 0.0255, 0.7145, 0.7969], ["O", 0.7609, 0.0609, 0.3278], ["O", 0.3315, 0.6928, 0.6381], ["O", 0.4026, 0.4651, 0.6216], ["O", 0.2909, 0.0978, 0.796], ["O", 0.2286, 0.5078, 0.4675], ["O", 0.6569, 0.763, 0.3443], ["O", 0.9999, 0.6493, 0.4287], ["O", 0.8729, 0.3588, 0.8732], ["La", 0.5877, 0.935, 0.2631], ["O", 0.4008, 0.3004, 0.4143], ["O", 0.7354, 0.0992, 0.4896], ["La", 0.5175, 0.1195, 0.6062], ["O", 0.0811, 0.4274, 0.7895], ["O", 0.8628, 0.4727, 0.538], ["O", 0.5811, 0.8542, 0.4602], ["In", 0.9105, 0.8473, 0.4049], ["O", 0.1299, 0.2192, 0.4625], ["La", 0.2218, 0.1961, 0.8535], ["In", 0.9069, 0.0237, 0.8189], ["In", 0.3191, 0.3144, 0.7244], ["In", 0.2236, 0.4823, 0.6391], ["H", 0.5816, 0.6177, 0.2383], ["H", 0.7148, 0.338, 0.244], ["H", 0.8384, 0.9479, 0.2271], ["H", 0.0961, 0.7755, 0.2126], ["H", 0.7218, 0.8304, 0.8757], ["H", 0.8552, 0.3822, 0.9062], ["H", 0.2415, 0.4709, 0.9028], ["H", 0.4734, 0.2602, 0.8988]]}, "definitions": "The barrier for holes is the channel's valence edge less the insulator's, and that for electrons is the insulator's conduction edge less the channel's. By our own rule, the glass's valence edge passes over one filled level for every 20 anions, which in oxides usually puts it 0.2 to 0.7 eV under the highest, and with nitrogen can put it further. Its conduction edge passes over up to as many empty levels that are spread over fewer than ten atoms.", "run_times": ["r²SCAN and HSE06 on the channel in our DFT code, 2 runs (3 to 12 atoms): 17 to 235 s each on 16 vCPUs (AMD EPYC, Intel Xeon).", "melt, quench and vibrations of the glass with PET-MAD, 6 runs (110 atoms): 834 to 1,153 s each on 4 vCPUs (Intel Xeon).", "r²SCAN relaxation of the glass in our DFT code, 6 runs (110 atoms): 163 to 472 s each on 16 vCPUs (AMD EPYC, Intel Xeon).", "levels of the glass in our DFT code, once with HSE06 and twice with dielectric-dependent PBE0, 6 runs (110 atoms): 335 to 518 s each on 16 vCPUs (AMD EPYC).", "melt and quench of the film with PET-MAD, 16 runs (162 atoms): 1,438 to 3,337 s each on 4 vCPUs (AMD EPYC, Intel Xeon).", "relaxation of the sheet on the film with PET-MAD and D3, 16 runs (198 atoms): 345 to 1,039 s each on 4 vCPUs (AMD EPYC, Intel Xeon).", "r²SCAN+rVV10 relaxation of the stack in our DFT code, 16 runs (198 atoms): 108 to 291 s each on 16 vCPUs (AMD EPYC, Intel Xeon)."]}